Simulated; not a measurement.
{"formula": "Sc6In2O", "space_group": "Fm-3m", "property": "dilute substitutional solute", "of": {"solute": "Cu"}, "method": {"name": "r²SCAN supercell, relaxed in a fixed cell and corrected for its strain", "program": "dft", "known_error": "In pure non-magnetic metals, plain r²SCAN missed 22 measured heats of solution by 0.13 eV on average and up to 0.5, 32 changes of volume by 0.6 Å³ and up to 3.8, with transition metals' the worst, and 18 bindings with a vacancy by 0.07 eV and up to 0.2, and all three heats at saturation were 0.3 to 0.7 eV too high; no compound was checked; no magnet was checked in this functional."}, "notes": ["One atom of Cu took the place of one of In or Sc or O in a ferromagnetic supercell of 54 atoms that repeats every 11.0 Å, and the atoms were relaxed in the fixed cell. Each of three unlike sites was calculated.", "The remaining notes are on the crystal's structure and ground state.", "r²SCAN can give a metal moments that are too large, or that the real one lacks, and can choose the wrong order."], "values": {"replaces": "In", "heat_of_solution_from_its_element_eV": 0.04, "chemical_potential_of_the_replaced_atom_for_that_heat_from_its_element_eV": -1.53, "heat_of_solution_at_saturation_eV": 0.9, "change_of_volume_Å3_per_solute_atom": -8.2}, "structure": {"cell": {"a": 8.981}, "sites": [["Sc", "24e", 0.2504, 0, 0], ["In", "8c", 0.25, 0.25, 0.25], ["O", "4a", 0, 0, 0]], "relaxed_in": "r²SCAN", "starting_structure": "a calculated one from the Alexandria database"}, "ground_state": {"method": "r²SCAN", "program": "dft", "energy_above_hull_meV_per_atom": 24, "magnetic_order": "ferromagnetic"}, "notes_on_the_results": {"notes": ["Its heat of solution on In is 0.04 eV, counted from fcc Cu (space group Fm-3m). By these energies the host lies above a mixture of other phases, and so can't grow in equilibrium. The conditions that those would set stand in for its growth, and of them the one that favours the solute most is taken, with a chemical potential, counted from the element at 0 K, of −1.53 eV for In, in equilibrium with elemental Sc and solid Sc₃In from the Materials Project. The heat would be 0.75 eV on Sc and 1.43 eV on O, in the growth that favours each. So those differences needn't be site preferences. The Cu prefers the site of In to that of Sc by 0.80 eV where the host is grown poorest in In, and the site of In to that of Sc by 0.41 eV where it is poorest in Sc or O. At saturation the heat on In is 0.90 eV, with chemical potentials, counted from the elements at 0 K, of −0.57 eV for Cu and −1.24 eV for In, in equilibrium with solid Sc₃InO from OQMD and solid Sc₃CuO from our own calculations. That heat depends on how stable solid Sc₃InO and solid Sc₃CuO really are, for which only a predicted structure was used. The higher the heat at saturation, the less dissolves. The host lies 24 meV per atom above its competing phases of other formulas, and is taken as level with them for the chemical potentials, which is a convention: setting them by the host and some of those phases could move a heat by many times that much.", "With the Cu on In, relaxing moves the nearest atoms: 12 Sc by 0.05 Å inwards. The Cu stays on the site, and as nearest neighbours has 12 Sc at 3.12 Å. By the cell's stress and the host's bulk modulus, each atom of Cu would shrink the crystal by 8.2 Å³, or 41% of a mean atom's volume. For the fixed cell's strain, 0.01 eV has been taken off its energy there. The Cu has next to no moment. It changes the crystal's net moment by −2.05 μB.", "On Sc the Cu would change the volume by −5.1 Å³, ends 0.62 Å off the site, and has 4 Sc at 2.73 Å, 1 O at 3.06 Å and 4 In at 3.24 to 3.27 Å. On O it would change the volume by +25.7 Å³, and has 6 Sc at 2.39 Å.", "No site between the atoms was calculated. Each cell was relaxed again after the Cu had been pushed 0.3 Å off its place, so that no symmetry could hold it. That gained no more than 0.02 eV. A lower form may still have been missed. Zero-point motion and the entropy of vibrations are left out."]}, "run_times": {"this_property": ["Choice of a supercell: 2 s on 16 vCPUs (AMD EPYC).", "r²SCAN single point, 3 runs (9 atoms, 810 k-points, spin-polarised): 1.8 to 1.9 min each on 4 vCPUs (Intel Xeon), summing to 5.6 min.", "r²SCAN single point, 9 runs (54 atoms, spin-polarised): from 41 s (20 k-points) to 5.0 min (135 k-points) on 16 vCPUs, summing to 25 min.", "r²SCAN relaxation in a fixed cell, 9 runs (54 atoms, 20 k-points, spin-polarised): from 42 s (4 steps) to 8.3 min (9 steps) on 16 vCPUs, summing to 27 min.", "Together these used 14 vCPU-hours.", "Its runs, timed or not, include those on the perfect crystal, but not any shared ones behind its elements' energies and its competing phases."]}}